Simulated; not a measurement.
{"formula": "SrCaIr2Si2", "space_group": "P4mm", "property": "Mössbauer parameters", "of": {"nucleus": "193Ir"}, "method": {"name": "r²SCAN", "program": "dft", "known_error": "These runs use's own PAW data, which differ from the ground state's."}, "notes": ["Spin–orbit coupling is left out, which can move the gradients at and beside Ir. In our tests it moved some heavy elements' by next to nothing, and Bi's in Bi₂Se₃ by over half."], "structure": {"cell": {"a": 4.095, "c": 7.885}, "sites": [["Sr", "1a", 0, 0, 0], ["Ca", "1b", 0.5, 0.5, 0.3656], ["Ir", "2c", 0.5, 0, 0.6637], ["Si", "1a", 0, 0, 0.5027], ["Si", "1b", 0.5, 0.5, 0.822]], "relaxed_in": "r²SCAN", "starting_structure": "a calculated one from the Open Quantum Materials Database"}, "values": {"sites": {"Ir": {"isomer_shift_mm_per_s": -0.05, "quadrupole_splitting_mm_per_s": 1.02, "Vzz_1e21_V_per_m2": 6.5, "asymmetry": 0.36, "Vzz_axis": "along c"}}}, "ground_state": {"method": "r²SCAN", "program": "dft", "energy_above_hull_meV_per_atom": 29, "magnetic_order": "none"}, "notes_on_the_results": {"notes": ["The parameters are for atoms at rest. Velocities are for the γ ray of 73 keV. The splitting has the sign of eQVzz, for the ground level's tabulated quadrupole moment Q of +751 mb (Stone, IAEA, INDC(NDS)-0833, 2021).", "By Löwdin's projections in the DFT code, Ir's d orbitals hold 8.11 electrons, and dxy + dx²−y² − (dxz + dyz)/2 − dz² is −0.19, with z along the axis of Vzz. These counts move charge from anions to cations, so they compare only between sites with like neighbours, and to about 0.03 electron. A positive imbalance makes Vzz more positive, but uneven p orbitals, which aren't counted, often outweigh it.", "The isomer shift is against Ir metal, from the density at the nucleus by a straight line that is fitted to the measured shifts of 7 sites. So few sites make the known error itself unsure, and five of them are complex ions, which we calculated in salts of our own choice."]}, "run_times": {"this_property": ["r²SCAN single point with electric field gradients (6 atoms, 2,800 k-points): 40 s on 4 vCPUs (Intel Xeon).", "r²SCAN single point with electric field gradients on a coarser k-mesh as a check (6 atoms, 1,440 k-points): 33 s on 4 vCPUs (Intel Xeon).", "r²SCAN single point (6 atoms, 648 k-points): 16 s on 4 vCPUs (AMD EPYC).", "Together these used 5.9 vCPU-minutes."]}}